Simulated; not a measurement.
{"formula": "Nb3RuB7", "space_group": "Cmcm", "property": "Bader charges", "method": {"name": "r²SCAN, with Bader's analysis of the density", "program": "our DFT code", "known_error": "In our tests on over 100 crystals, our DFT code's and VASP's mean charges of an element differed by 0.01 e in the median, and by about 0.3 e at most, in perchlorates, where our DFT code's match a calculation with all the electrons."}, "notes": ["Sites are numbered by element in the order of the structure's list, and are given only where an element's atoms differ by 0.05 e or more.", "A Bader charge is not an oxidation state: in a salt it's usually smaller, and in an alloy it also counts how the atoms share the space.", "Our own script averages the atoms' charges, and gives any maximum of the density on a bond between two like atoms of a non-metal or metalloid to those atoms.", "Electrons between the atoms, as in an electride, count as an atom's unless the density has a maximum there."], "values": {"mean_charges_e": {"Nb": 1.43, "Ru": -0.07, "B": -0.6}, "charges_of_unlike_sites_e": {"Nb1": 1.36, "Nb2": 1.47, "B1": -0.85, "B2": -0.68, "B3": -0.51, "B4": -0.5}, "mean_basin_volumes_Å3": {"Nb": 12.1, "Ru": 12.3, "B": 8.0}}, "structure": {"cell": {"a": 3.254, "b": 14.432, "c": 8.892}, "sites": [["Nb", "4c", 0, 0.2499, 0.25], ["Nb", "8f", 0, 0.1084, 0.5548], ["Ru", "4c", 0, 0.0486, 0.25], ["B", "4c", 0, 0.4294, 0.25], ["B", "8f", 0, 0.2721, 0.5335], ["B", "8f", 0, 0.3657, 0.6493], ["B", "8f", 0, 0.4862, 0.5917]], "relaxed_in": "r²SCAN", "starting_structure": "a calculated one from the Alexandria database"}, "ground_state": {"method": "r²SCAN", "program": "our DFT code", "energy_above_hull_meV_per_atom": 69, "magnetic_order": "none"}, "run_times": {"this_property": ["Our DFT code, r²SCAN single point with Bader charges (22 atoms, 450 k-points): 22 s on 16 vCPUs (AMD EPYC)."]}}